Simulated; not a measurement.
{"formula": "SrO", "space_group": "Fm-3m", "property": "the elastic constants, and the bulk, shear and Young's moduli", "method": {"name": "small strains, starting from the crystal as relaxed in LDA", "program": "our DFT code", "run_in": "LDA", "as_run": ["Our DFT code strained the relaxed crystal, in LDA."], "in_general": "The cell is strained slightly along each independent direction, its atoms are relaxed, and the elastic constants are read from the stresses, in the ground state's own method and magnetic order. The moduli are Hill's means for a dense polycrystal at 0 K. They say how a perfect crystal gives at first, and nothing of when it yields or breaks. Our DFT code, VASP or ABINIT gives the forces and stresses, and our own scripts fit the constants to them. Outside our DFT code they also relax the atoms, and they correct VASP's stress for its cutoff."}, "notes": ["Our DFT code strained the relaxed crystal, in LDA."], "values": {"bulk_modulus_in_GPa": 104, "shear_modulus_in_GPa": 64, "Young's_modulus_in_GPa": 160}, "structure": {"cell": {"a": 5.065}, "sites": [["Sr", "4a", 0, 0, 0], ["O", "4b", 0.5, 0.5, 0.5]], "relaxed_in": "LDA", "starting_structure": "a measured one from the Crystallography Open Database"}, "notes_on_the_results": {"notes": ["Elastic constants in GPa (atoms relaxed under strains of about 1%): C₁₁ = 209, C₁₂ = 52.2, C₄₄ = 56.0.", "A polycrystal, by Hill's mean: bulk modulus 104 GPa, shear modulus 64.1 GPa, Young's modulus 160 GPa, Poisson's ratio 0.25."]}, "run_times": {"this_calculation": ["Our DFT code, LDA relaxation in a fixed cell for the elastic constants, 2 runs (2 atoms, 8×8×8 k-mesh, 1 step): 1 s each on 4 vCPUs (Intel Xeon)."]}}